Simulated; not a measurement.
{"formula": "Bi2TeI", "space_group": "R-3m", "property": "refractive index and optical absorption", "method": {"name": "r²SCAN+rVV10 by independent particles, moved to HSE06's gap, without excitons, local fields, phonons or spin–orbit coupling", "program": "dft", "known_error": "In our test on PbTe, whose gap spin–orbit coupling nearly closes, this method falsely made it a solar cell of 28% efficiency."}, "notes": ["Local fields would lower the index and the absorption most for light polarised perpendicular to its layers. In our tests on four layered semiconductors, that index less the one within the layers was 0.2 to 0.6 too high, so a large birefringence may be half the real one, and a small one many times too small or of the wrong sign. If p, d or f levels of Bi, Te and I form a band edge, spin–orbit coupling mixes them, which can shrink the spread between polarisations.", "Coordinates of k are in the reciprocal axes of the conventional cell.", "The remaining notes are on the crystal's structure and ground state.", "Without spin–orbit coupling, the gap in r²SCAN+rVV10 of a compound of Pb, Bi or Po can be far wider than the real one, as it is in PbTe and Bi₂Te₃.", "With spin–orbit coupling a gap in r²SCAN+rVV10 is usually too narrow, so it needn't be nearer the real one than the gap without."], "caution": "Some of these results are doubtful; see the notes after them.", "structure": {"cell": {"a": 4.374, "c": 55.272}, "sites": [["Bi", "6c", 0, 0, 0.0585], ["Bi", "6c", 0, 0, 0.1818], ["Te", "6c", 0, 0, 0.3055], ["I", "6c", 0, 0, 0.4296]], "relaxed_in": "r²SCAN+rVV10", "starting_structure": "a calculated one from the Materials Project"}, "values": {"refractive_index_at_long_wavelengths": 4.49, "electronic_permittivity": 20.2, "refractive_index_at_589_nm": 4.16, "refractive_index_at_589_nm_by_polarisation": {"across c": 4.34, "along c": 3.78}, "birefringence_at_long_wavelengths": 0.494, "birefringence_at_589_nm": 0.563, "abbe_number": null, "onset_of_direct_absorption_at_1_per_μm_eV": 0.35, "onset_above_band_gap_eV": 0.1, "onset_of_direct_absorption_at_10_per_μm_eV": 0.89, "direct_absorption_at_589_nm_per_μm": 26, "efficiency_of_an_ideal_solar_cell_0.5_μm_thick_by_direct_absorption_percent": 2.8}, "ground_state": {"method": "r²SCAN+rVV10", "program": "dft", "energy_above_hull_meV_per_atom": 20, "magnetic_order": "none"}, "notes_on_the_results": {"notes": ["Spin–orbit coupling takes much of HSE06's gap, so this spectrum, which lacks it, may be far from the real one.", "Every transition is moved up by 0.11 eV, which makes the least direct gap 0.27 eV, as in HSE06. The band gap in HSE06 is 0.25 eV, and without phonons nothing is absorbed between the two.", "The transition across r²SCAN+rVV10's least direct gap, at the zone-boundary point k = (0, 0, 1.5), is allowed: its Kane energy 2|p|²/m is 1.91 eV, as a mean over polarisations (2.9 across c and 0.00 along c). That is summed over the 2 transitions within about 0.03 eV of the lowest.", "Some polarisation reaches 1 per μm at 0.31 eV, and at 0.45 eV all of them do, a spread of 0.13 eV. By axis, it is first reached at 0.31 eV across c and 0.45 eV along c.", "Up to 7 eV, the mean ε₂, smoothed, has peaks of 9.6 at 1.0 eV and 23 at 3.6 eV.", "Light of 589 nm lies above the direct gap, so the index there is the real part of a complex one, which we haven't tested and which can change fast with the wavelength. The mean index rises by 0.0343 from 656 to 486 nm, for an Abbe number of 92.3, which doesn't count, since the crystal absorbs at or near those wavelengths.", "Sunlight (AM1.5G) offers 69.0 mA/cm² above the band gap of 0.25 eV, of which a film 500 nm thick on a mirror, with no reflection at its front, absorbs 68.0. With only the radiative loss of a perfect absorber with that gap, a film's efficiency would be 2.8%.", "Spin–orbit coupling, which is left out, leaves little or no band gap, and may move the onsets too. A solar cell's efficiency could be far from this one.", "The onsets share the error of HSE06's gap. In our tests on 27 semiconductors to which it gave under 1 eV, HSE06 missed the measured gap by 0.2 eV on average."]}, "run_times": {"this_property": ["HSE06 single point with band energies, 3 runs (8 atoms, 64 k-points): from 30 s (bands at 4 k-points) to 31 s (bands at 3 k-points) on 16 vCPUs (AMD EPYC), summing to 91 s.", "r²SCAN+rVV10 single point with independent-particle optics, 2 runs (8 atoms, 128 k-points): 29 s (1 k-point for the optics, 12 empty bands) and 9.4 min (52 empty bands) on 4 vCPUs (AMD EPYC).", "Together these used 64 vCPU-minutes."]}}